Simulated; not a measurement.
{"formula": "TaFe2Al5", "space_group": "I4/mmm", "property": "electric field gradients and quadrupole couplings", "method": {"name": "r²SCAN", "program": "dft", "known_error": "In our tests on 74 crystals, none a known magnet or with a U, 83 quadrupole couplings lay typically 10% from the measured ones, but small ones can be far off, and in four salts with nearly degenerate d orbitals Fe's Mössbauer splittings were mostly 1.6 to 3 times too large."}, "notes": ["The gradients are for atoms at rest. Vzz is the tensor's principal value of largest size. A coupling is the size of eQVzz/h, for the isotope's tabulated quadrupole moment Q (Stone, IAEA, INDC(NDS)-0833, 2021). A site's number counts its element's sites in the structure's order.", "Spin–orbit coupling is left out, which can move the gradients at and beside Ta. In our tests it moved some heavy elements' by next to nothing, and Bi's in Bi₂Se₃ by over half.", "The gradients are those of the magnetic state, whose order, uneven filling of the orbitals or slight distortion can give a site a gradient or an asymmetry that the structure's symmetry forbids. Where it makes a site's atoms differ, the largest is given. An NQR line leaves out the hyperfine field of that order, which would split it.", "The remaining notes are on the crystal's structure and ground state.", "r²SCAN puts the magnetic metals Cr, Fe and Co too low in energy beside many of their compounds, so one that has been made can seem unstable, most of all where that element is among its competing phases.", "r²SCAN can give a metal moments that are too large, or that the real one lacks, and can choose the wrong order."], "caution": "Some of these results are doubtful; see the notes after them.", "values": {"sites": {"Ta": {"Vzz_1e21_V_per_m2": -10.3, "asymmetry": 0.67, "isotope": "181Ta", "quadrupole_coupling_size_MHz": 786, "highest_NQR_line_MHz": 160}, "Fe": {"Vzz_1e21_V_per_m2": -1.56, "asymmetry": 0.03}, "Al1": {"Vzz_1e21_V_per_m2": 3.33, "asymmetry": 0.27, "Vzz_axis": "along c", "isotope": "27Al", "quadrupole_coupling_size_MHz": 11.8, "highest_NQR_line_MHz": 3.49}, "Al2": {"Vzz_1e21_V_per_m2": 1.19, "asymmetry": 0.32, "Vzz_axis": "at right angles to c", "isotope": "27Al", "quadrupole_coupling_size_MHz": 4.22, "highest_NQR_line_MHz": 1.24}}}, "structure": {"cell": {"a": 3.885, "c": 14.912}, "sites": [["Ta", "2a", 0, 0, 0], ["Fe", "4e", 0, 0, 0.247], ["Al", "2b", 0, 0, 0.5], ["Al", "8g", 0, 0.5, 0.1403]], "relaxed_in": "r²SCAN", "starting_structure": "a calculated one from the Alexandria database"}, "ground_state": {"method": "r²SCAN", "program": "dft", "energy_above_hull_meV_per_atom": 60, "magnetic_order": "antiferromagnetic", "kind_of_order_is_decided_in_this_method": false}, "notes_on_the_results": {"notes": ["By Löwdin's projections, Al1's p orbital along the axis of Vzz holds 0.58 electrons, and the two across it 0.76 each on average; Al2's p orbital along the axis of Vzz holds 0.73 electrons, and the two across it 0.81 each on average. These counts move charge from anions to cations, so they compare only between sites with like neighbours, and to about 0.03 electron. In our tests an imbalance of under 0.2 electron followed the gradient poorly.", "At Ta and Fe, a coarser mesh of k-points may change the gradient by up to a quarter, or by 0.04 × 10²¹ V/m² where it is small.", "The remaining notes are on the crystal's structure and ground state.", "The magnetic order is undecided, since the lowest states are too close to rank with confidence.", "In its magnetic order, a distortion strains the crystal by up to 1.2%, which is averaged out in the structure that is given."]}, "run_times": {"this_property": ["r²SCAN single point with electric field gradients, 2 runs (16 atoms, spin-polarised): 27 s (400 k-points) and 44 s (864 k-points) on 16 vCPUs (AMD EPYC).", "r²SCAN single point (16 atoms, 400 k-points, spin-polarised): 52 s on 16 vCPUs (Intel Xeon).", "Together these used 33 vCPU-minutes."]}}